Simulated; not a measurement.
{"formula": "Ca3RuGa3Ge2", "space_group": "P-62m", "property": "Mössbauer parameters", "of": {"nucleus": "99Ru"}, "method": {"name": "r²SCAN", "program": "dft", "known_error": "In our tests its isomer shifts missed 11 measured ones by 0.06 mm/s on average, of a range of 1.9."}, "notes": ["The parameters are for atoms at rest. Velocities are for the γ ray of 89.4 keV. The coupling is eQVzz, for the excited level's tabulated quadrupole moment Q of +231 mb (Stone, IAEA, INDC(NDS)-0833, 2021).", "The isomer shift is against Ru metal, from the density at the nucleus by a straight line that is fitted to the measured shifts of 11 sites. Four of those are complex ions, which we calculated in salts of our own choice. We haven't compared this nucleus's calculated couplings with measured ones."], "structure": {"cell": {"a": 6.915, "c": 4.343}, "sites": [["Ca", "3f", 0.4171, 0, 0], ["Ru", "1a", 0, 0, 0], ["Ga", "3g", 0.7698, 0, 0.5], ["Ge", "2d", "1/3", "2/3", 0.5]], "relaxed_in": "r²SCAN", "starting_structure": "a calculated one from the Alexandria database"}, "values": {"sites": {"Ru": {"isomer_shift_mm_per_s": -0.35, "quadrupole_coupling_mm_per_s": -0.9, "Vzz_1e21_V_per_m2": -11.6, "asymmetry": 0, "Vzz_axis": "along c"}}}, "ground_state": {"method": "r²SCAN", "program": "dft", "energy_above_hull_meV_per_atom": 116, "magnetic_order": "none"}, "notes_on_the_results": {"notes": ["By Löwdin's projections, Ru's d orbitals hold 7.61 electrons, and dxy + dx²−y² − (dxz + dyz)/2 − dz² is +0.06, with z along the axis of Vzz. These counts move charge from anions to cations, so they compare only between sites with like neighbours, and to about 0.03 electron. A positive imbalance makes Vzz more positive, but uneven p orbitals, which aren't counted, often outweigh it."]}, "run_times": {"this_property": ["r²SCAN single point with electric field gradients (9 atoms, 2,736 k-points): 24 s on 16 vCPUs (Intel Xeon).", "r²SCAN single point with electric field gradients (9 atoms, 1,215 k-points): 68 s on 4 vCPUs (Intel Xeon).", "r²SCAN single point (9 atoms, 588 k-points): 23 s on 4 vCPUs (AMD EPYC).", "Together these used 12 vCPU-minutes."]}}